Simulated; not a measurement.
{"formula": "BaSrMg2", "space_group": "P4/mmm", "property": "orbital make-up of the electronic states", "method": {"name": "r²SCAN, with Löwdin's projections of the states", "program": "our DFT code", "known_error": "In our tests on 61 crystals, our DFT code and VASP agreed within 0.05 eV on a centre and 1 point on a share nine times in ten, but another choice of orbitals often changes a share by 10 to 60% of itself, and typically moves a centre by 0.1 eV, or by 0.3 for an early metal's d and 0.7 for a metal's p."}, "notes": ["Our DFT code projects the states on free atoms' orbitals, made orthogonal by Löwdin's method, and our own script averages over energy, so counts and shares are approximate.", "A shell's centre is the mean energy of the middle 80% of its filled states, over all its element's atoms, and its marks are the means around their 10% and 90% points. Its count includes its share of the bonds, so a formally empty shell has one too.", "Energies are from the Fermi level, and states are counted down to −17 eV. A shell may have gaps between its marks, so its centre is a mean and needn't be a level. Weight in a distant band can pull a mark far out, and the centre too.", "Densities of states are of both spins, and are converged to about 5%, except beside narrow peaks and in dips. Those at the Fermi level are averaged over about 0.1 eV, so beside a steep edge they take in its tail.", "The rest of the states lies in shells that aren't named, such as most elements' outer s, or in no orbital, as between the atoms. Most metals' empty p shells aren't projected on, so their neighbours' counts and shares take in part of that weight.", "The empty d shells of Ba and Sr are projected on for the shares, and not for the counts.", "The d shells of Ba and Sr are wide enough to take in part of the neighbours' states, so their weight at the Fermi level can be too high.", "These states are calculated without spin–orbit coupling, which would split Ba 5p."], "caution": "The crystal's structure or ground state is in some doubt; see the notes after the results.", "structure": {"cell": {"a": 6.08, "c": 4.262}, "sites": [["Ba", "1a", 0, 0, 0], ["Sr", "1c", 0.5, 0.5, 0], ["Mg", "2e", 0, 0.5, 0.5]], "relaxed_in": "r²SCAN", "starting_structure": "a calculated one from the Alexandria database"}, "values": {"filled_shells": {"Ba 5p": {"electrons_per_atom": 6.0, "centre_eV": -14.12, "lower_mark_eV": -14.3, "upper_mark_eV": -14.0}}, "states_at_the_fermi_level_per_eV_per_atom": 0.88, "mean_states_per_eV_per_atom_in_ranges_from_the_fermi_level": {"−1.5 to 0 eV": 0.65, "−0.3 to 0 eV": 0.91, "0 to 0.3 eV": 0.78, "0 to 1.5 eV": 0.72}, "shares_at_the_fermi_level_percent": {"Ba 5d": 39, "Sr 4d": 26, "the rest": 35}, "states_at_the_fermi_level_per_eV_per_atom_of_its_element": {"Ba 5d": 1.39, "Sr 4d": 0.92}}, "ground_state": {"method": "r²SCAN", "program": "our DFT code", "energy_above_hull_meV_per_atom": 49, "magnetic_order": "none"}, "notes_on_the_results": {"notes": ["Within 1.5 eV of the Fermi level the density of states, per eV and atom and averaged over about 0.1 eV, is highest (1.23) at −0.40 eV. It stays above half of that from −0.72 to +0.23 eV. Within 1.5 eV of the Fermi level it is lowest (0.21) at −1.45 eV.", "The remaining notes are on the crystal's structure and ground state.", "Another structure of this formula, one from Alexandria in space group Fm-3m, lies 10 meV per atom below the crystal."]}, "run_times": {"this_property": ["Our DFT code, r²SCAN single point with density of states, 2 runs (4 atoms, 288 k-points, 1,936-point k-mesh for the density of states): 35 to 36 s each on 4 vCPUs (Intel Xeon).", "Of these, the runs added for the analysis of the shells (methods run: r²SCAN) used 2.3 vCPU-minutes.", "Of these, the runs added for the analysis of the Fermi level (methods run: r²SCAN) used 2.4 vCPU-minutes.", "A calculation may also rest on runs that weren't added for it."]}}